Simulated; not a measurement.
{"formula": "Sc11Co4Ga9", "space_group": "Cmmm", "property": "relaxed structure and formation energy", "method": {"name": "r²SCAN", "program": "dft", "known_error": "On magnetic metals in our tests, it missed measured formation enthalpies by 0.08 eV per atom and volumes by 2% on average. Its competing phases and elements may have used any of our builds. Put on one zero, their energies agreed within 0.13 meV per atom in nine of ten, but about one magnetic run in fifty ended in another state."}, "notes": ["A learned potential took the relaxation's first steps, and DFT finished it. No distortion of lower symmetry was looked for, except any that an order of spins or orbitals brings, so the crystal may be unstable against one.", "The hull is built from a list of measured and predicted phases of these elements, in the same method. Most of those were relaxed by a learned potential and then loosely by DFT, which in a few left the potential's cell as it was.", "In our tests the cohesive energies of 22 transition metals missed by 0.4 eV per atom on average, and a compound carries its elements' errors in proportion.", "The states at the Fermi level are averaged over about 0.1 eV.", "A label such as Sc1 counts that element's sites, in the structure's order.", "The formation energy is relative to hcp Sc (ferromagnetic in r²SCAN, unlike the real metal; the moments lower that metal by about 40 meV per Sc atom), ferromagnetic fcc Co (lower in r²SCAN than its usual form) and α-Ga.", "Our list of phases has no other structure of this formula, so none was compared.", "r²SCAN puts the magnetic metals Cr, Fe and Co too low in energy beside many of their compounds, so one that has been made can seem unstable, most of all where that element is among its competing phases. In our tests, the formation energies of CoSb, Co₂P, Zr₂Co, HfCo₂, FeGe, FeSi and Cr₃Si lay about 0.1 to 0.2 eV per atom above measured ones, but those of Pt's alloys with Cr or Fe (CrPt₃, FePt, FePt₃ and Fe₃Pt) lay about as far below.", "r²SCAN can give a metal moments that are too large, or that the real one lacks, and can choose the wrong order."], "structure": {"cell": {"a": 13.07, "b": 19.584, "c": 3.249}, "sites": [["Sc", "2a", 0, 0, 0], ["Sc", "4g", 0.3083, 0, 0], ["Sc", "4i", 0, 0.1634, 0], ["Sc", "4i", 0, 0.3741, 0], ["Sc", "8p", 0.2415, 0.1709, 0], ["Co", "8q", 0.1555, 0.3981, 0.5], ["Ga", "2c", 0.5, 0, 0.5], ["Ga", "8q", 0.1029, 0.2674, 0.5], ["Ga", "8q", 0.1487, 0.0701, 0.5]], "relaxed_in": "r²SCAN", "before_relaxation": {"source": "a calculated one from the Alexandria database", "space_group": "Cmmm", "cell": {"a": 13.063, "b": 19.567, "c": 3.299}, "sites": [["Sc", "2a", 0, 0, 0], ["Sc", "4g", 0.3095, 0, 0], ["Sc", "4i", 0, 0.1637, 0], ["Sc", "4i", 0, 0.3737, 0], ["Sc", "8p", 0.2436, 0.17, 0], ["Co", "8q", 0.154, 0.3984, 0.5], ["Ga", "2c", 0.5, 0, 0.5], ["Ga", "8q", 0.1041, 0.2662, 0.5], ["Ga", "8q", 0.1481, 0.0705, 0.5]]}}, "values": {"formation_energy_eV_per_atom": -0.58, "energy_above_hull_meV_per_atom": 11, "cohesive_energy_eV_per_atom": 4.28, "band_gap_eV": 0.0, "states_at_fermi_level_per_eV_per_atom": 0.48, "unenhanced_sommerfeld_coefficient_mJ_per_K2_per_mol_of_atoms": 1.12, "density_g_per_cm3": 5.42, "volume_Å3_per_atom": 17.33, "magnetic_order": "antiferromagnetic", "kind_of_order_is_decided_in_this_method": true, "net_moment_μB_per_formula_unit": 0.0, "dimensions_of_bonding": 3, "is_polar": false, "nearest_neighbours_Å": {"Sc–Co": 2.51, "Co–Ga": 2.63, "Sc–Ga": 2.83}, "neighbours": {"Sc1": "8 Ga at 2.88 Å and 4 Sc (2 at 3.20 and 2 at 3.25 Å) [cuboctahedron]", "Sc2": "4 Co at 2.62 Å, 6 Ga (4 at 2.98 and 2 at 2.99 Å) and 6 Sc (2 at 3.25, 2 at 3.46 and 2 at 3.52 Å)", "Sc3": "8 Ga (4 at 2.93 and 4 at 3.12 Å) and 5 Sc (2 at 3.16, 1 at 3.20 and 2 at 3.25 Å)", "Sc4": "4 Co at 2.64 Å, 6 Ga (2 at 2.95 and 4 at 2.97 Å) and 6 Sc (2 at 3.25, 2 at 3.49 and 2 at 3.52 Å)", "Sc5": "2 Co at 2.51 Å (81° apart), 6 Ga (2 at 2.83, 2 at 2.87 and 2 at 3.08 Å) and 4 Sc (1 at 3.10, 1 at 3.16 and 2 at 3.25 Å)", "Co": "6 Sc (2 at 2.51, 2 at 2.62 and 2 at 2.64 Å) and 3 Ga (1 at 2.63, 1 at 2.65 and 1 at 2.85 Å)", "Ga1": "4 Co at 2.85 Å, 8 Sc (4 at 2.95 and 4 at 2.99 Å) and 2 Ga at 3.25 Å", "Ga2 and Ga3": "1 Co at 2.63 to 2.65 Å, 3 Ga (1 at 2.69 to 2.75 and 2 at 3.25 Å) and 8 Sc at 2.83 to 3.12 Å [distorted anticuboctahedron]"}, "shortest_distances_of_other_pairs_Å": {"Co–Co": 3.25}, "lowest_mixture_of_other_formulas": [{"formula": "ScGa", "space_group": "Cmcm", "share_of_atoms": 0.583, "formation_energy_eV_per_atom": -0.683, "structure_is_from": "the Materials Project"}, {"formula": "Sc2Co3Ga", "space_group": "P6_3/mmc", "share_of_atoms": 0.25, "formation_energy_eV_per_atom": -0.416, "structure_is_from": "OQMD"}, {"formula": "Sc2CoGa", "space_group": "P4/mmm", "share_of_atoms": 0.167, "formation_energy_eV_per_atom": -0.531, "structure_is_from": "Alexandria"}], "energy_above_that_mixture_meV_per_atom": 11}, "notes_on_the_results": {"notes": ["The relaxed crystal is itself among the listed phases, one from Alexandria."]}, "run_times": {"relaxation_and_ground_state": ["The learned potential PET-OMat, first guess at the structure, which DFT may not use (24 atoms): 9 s on 4 vCPUs (AMD EPYC).", "r²SCAN single point (24 atoms, 24 k-points, spin-polarised): 1.7 min on 4 vCPUs (Intel Xeon).", "r²SCAN single point, 14 runs: from 11 s (24 atoms, 108 k-points, light settings) to 7.6 min (24 atoms, 216 k-points, spin-polarised) on 16 vCPUs, summing to 22 min.", "r²SCAN relaxation, 3 runs (24 atoms, spin-polarised, 4 steps): from 67 s (108 k-points) to 2.9 min (216 k-points) on 16 vCPUs, summing to 5.8 min.", "r²SCAN single point, 8 runs (48 atoms, spin-polarised, light settings): from 3.1 min to 15 min (both of those: 54 k-points) on 16 vCPUs, summing to 58 min.", "r²SCAN single point with band energies (24 atoms, 216 k-points, bands at 121 k-points, spin-polarised): 1.8 min on 16 vCPUs (AMD EPYC).", "Together these used 23 vCPU-hours."]}}